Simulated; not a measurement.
{"material": "amorphous TiO₂", "defect": "Si in place of Ti", "method": "These results are calculated by density functional theory, in the hybrid HSE06 unless a key names another functional. The film is modelled by 6 periodic cells, with no surface, which were chosen from 8 for a low energy and a wide gap. First the learned potential PET-MAD-S 1.6 quenched them from the melt at about 50 K/ps, with springs to keep hot anions from pairing. r²SCAN then aged each by keeping whichever of over 100 local disturbances lowered it, and r²SCAN+rVV10 relaxed it to zero stress. Plain r²SCAN then relaxed its atoms once more. Each site is a random Ti atom of a cell. The film only relaxes about the defect, and isn't melted or annealed with it, so an impurity that was there during growth may be bonded otherwise. Our plane-wave PAW DFT code relaxed each charge at fixed volume and spin, first in r²SCAN (500 eV) from distorted starts and from the neighbouring charges' structures, and then in HSE06 (450 eV) from the best of those, at Γ. Spin–orbit coupling and zero-point motion are left out. Charged cells have Kumagai and Oba's correction, and vertical levels that of Gake et al., both in our own code, with the film's dielectric constants from perturbation theory in r²SCAN, at Γ in one to three of its cells.", "known_error": "In our tests, mostly on vacancies, H and main-group guests in oxides and nitrides, a site's thermodynamic level in HSE06 moved by 0.05 eV in VASP at the same structures (root mean square), by 0.2 in a cell four times as large, and by 0.2 with 60% more starts, which moved a mean of six sites by 0.1. Most hardly moved, and a few by 1 eV or more. Those starts moved HSE06's vertical levels by 0.4 eV, and formation energies in both HSE06 and r²SCAN by 0.2, apart from two sites in Si₃N₄. Where we compared them, HSE06's gaps of such cells lay from about 1.5 eV under measured ones (SiO₂ and AlN) to about 1 over (Nb₂O₅), so whether a level near an edge is in a real film's gap isn't settled.", "check_against_measurements": "In HSE06, eleven vertical levels in amorphous oxides were 0.9 eV from measured absorption, photoemission and detrapping energies (root mean square), which misses our bar of 0.6, though an absorption also has the attraction that these leave out. The error in a change was 1.2 eV, against 2.1 for predicting none. HSE06's thermodynamic levels in two silicate glasses failed against redox potentials in melts: under 80% of pairs were in order, and changes were worse than predicting none. A melt compensates each charge and these cells don't, and the errors follow the defect's charge, by about 1 eV for each unit.", "definitions": "A level is the Fermi level at which two relaxed charges are equal in energy, whatever barrier lies between them. A vertical level keeps the atoms of its first charge, and has no attraction between electron and hole. Each method's edges are its own highest filled and lowest empty levels of the same cell with nothing added. They can be tail states, and they and the film's own traps can lie on the miscoordinated atoms that a fast quench leaves. U is the level at which a charge gains an electron less that at which it loses one. It is given only at sites where every carrier is on or beside the defect, and the spin on the Si changes in both steps with no bond between anions made or broken, so its mean needn't be the difference of the mean levels. A carrier counts as spread if under about half of it lies in a sphere of 15 atoms' volume. So small a cell can't hold a shallow, hydrogen-like state. A state with no unpaired electron is spin-restricted. Each method has its own state of each charge, which is the lowest that it found, except that one with a spread carrier has to be 0.7 eV lower to count, and one with a carrier trapped elsewhere 0.5 eV. Charges that weren't tried can be lower, as the film itself can trap further carriers. A bond is any contact within 0.45 Å of the covalent radii's sum that no third atom bridges at over 80°. Formation energies have the Fermi level at the method's own valence edge, and exchange atoms with Si and ω-Ti. They leave out what the glass itself gained, where undoing the defect shows a gain. If the Si held all the change, its formal valence would be the charge plus 4. An atom's spin or share is that in its Voronoi cell.", "charges_tried": ["+1", "0", "−1", "−2"], "site": "6 of 6", "place_angstrom": [7.78, 0.33, 3.63], "bonds_of_the_Ti_that_was_there_in_r2scan": "O at 1.82, O at 1.84, O at 1.86, O at 2.05, O at 2.10, O at 2.21 Å", "the_host_cells_atoms_by_number_of_bonds_in_r2scan": {"O": {"2": 15, "3": 45, "4": 12}, "Ti": {"5": 8, "6": 23, "7": 5}}, "structure_before_relaxing_made_from_the_r2scan_host": {"lattice_angstrom": [[10.582, -0.169, -0.152], [-0.168, 10.951, 0.12], [-0.153, 0.122, 10.548]], "positions_angstrom": {"O1": [-0.01, 3.15, 8.22], "O2": [9.37, 5.27, 8.88], "O3": [4.66, -0.02, 1.69], "O4": [3.52, 3.83, 6.7], "O5": [1.16, 2.45, 2.52], "O6": [7.96, 3.39, 7.78], "O7": [9.93, 7.89, 6.51], "O8": [0.43, 7.26, 8.75], "O9": [1.83, 9.92, 9.15], "O10": [1.32, 9.81, 6.56], "O11": [4.61, 10.17, 10.16], "O12": [5.74, 5.97, 4.16], "O13": [5.62, 3.78, 8.56], "O14": [8.03, 3.57, 0.27], "O15": [0.67, 0.61, 4.63], "O16": [9.16, 1.46, 3.09], "O17": [7.42, 1.65, 5.21], "O18": [1.47, 5.74, 0.22], "O19": [4.72, 2.76, 0.78], "O20": [10.18, -0.33, 0.87], "O21": [1.76, 2.77, 5.14], "O22": [5.36, 8.09, 8.54], "O23": [0.26, 4.29, 3.61], "O24": [9.64, 9.71, 8.53], "O25": [5.68, 10.99, 4.35], "O26": [4.63, 3.5, 3.89], "O27": [6.1, 4.71, 1.46], "O28": [6.47, 1.17, 0.17], "O29": [2.71, 4.11, 1.88], "O30": [10.23, 8.82, 3.35], "O31": [8.55, 1.42, 9.38], "O32": [7.33, 10.29, 2.22], "O33": [3.77, 10.02, 7.43], "O34": [6.11, 7.77, 0.71], "O35": [7.59, 6.44, 2.45], "O36": [2.42, 8.8, 2.45], "O37": [0.41, 1.0, 9.59], "O38": [1.6, 11.02, 2.26], "O39": [7.51, 7.66, 5.13], "O40": [1.88, 4.78, 8.23], "O41": [8.64, 7.13, 0.03], "O42": [3.81, 5.35, 9.89], "O43": [2.73, 7.62, 7.74], "O44": [9.64, 6.5, 4.27], "O45": [8.19, 5.31, 6.35], "O46": [0.36, 5.3, 6.32], "O47": [4.0, 1.53, 8.75], "O48": [7.36, 9.68, 10.12], "O49": [9.75, 5.23, 1.09], "O50": [1.84, 1.57, 7.21], "O51": [6.51, 9.68, 6.74], "O52": [2.88, 5.04, 4.55], "O53": [3.11, 10.13, 4.9], "O54": [6.7, 5.86, 9.69], "O55": [5.56, 5.92, 6.8], "O56": [6.58, 1.99, 2.82], "O57": [8.51, 10.13, 4.84], "O58": [3.34, 1.38, 3.77], "O59": [4.65, 8.32, 5.73], "O60": [1.79, 7.45, 5.09], "O61": [7.66, 7.31, 7.89], "O62": [5.93, 3.48, 5.94], "O63": [0.57, 8.12, 0.8], "O64": [5.29, 8.68, 2.81], "O65": [2.96, 7.82, 10.3], "O66": [0.15, 3.09, 0.41], "O67": [2.66, 1.29, 0.13], "O68": [7.97, 4.11, 4.16], "O69": [9.87, 2.75, 5.64], "O70": [4.68, 1.25, 6.09], "O71": [1.31, 6.26, 2.64], "O72": [4.0, 6.35, 1.9], "Ti73": [6.78, 5.05, 8.0], "Ti74": [7.83, 5.43, 0.76], "Ti75": [2.17, 0.76, 5.47], "Ti76": [6.95, 7.91, 9.56], "Ti77": [10.16, 6.58, 10.28], "Ti78": [2.37, 7.3, 1.41], "Ti79": [5.65, 1.98, 4.56], "Ti80": [6.58, 2.72, 1.18], "Ti81": [0.74, 4.36, 1.75], "Ti82": [4.63, 4.91, 5.28], "Ti83": [11.09, 9.3, 1.92], "Ti84": [7.84, 5.87, 4.22], "Ti85": [0.95, 1.36, 0.87], "Ti86": [4.27, 4.63, 0.94], "Ti87": [-0.04, 2.32, 4.13], "Ti88": [3.79, 9.01, 8.99], "Ti89": [0.86, 6.01, 4.39], "Ti90": [5.02, 10.27, 5.98], "Ti91": [4.69, 2.73, 7.41], "Ti92": [8.13, 3.26, 5.85], "Ti93": [9.2, 3.14, 9.23], "Ti94": [3.24, 10.59, 3.04], "Ti95": [9.7, 6.07, 7.18], "Ti96": [6.29, 7.83, 6.63], "Ti97": [2.78, 3.29, 3.62], "Ti98": [9.21, 8.47, 4.88], "Ti99": [4.68, 1.02, -0.04], "Ti100": [2.35, 6.23, 9.11], "Ti101": [1.21, 3.59, 6.98], "Ti102": [0.48, 9.05, 8.02], "Ti103": [9.09, -0.21, 9.76], "Ti104": [2.06, 0.79, 8.9], "Ti105": [2.75, 8.54, 6.1], "Ti106": [5.65, 6.99, 2.47], "Ti107": [5.99, 9.63, 1.24], "Si108": [7.78, 0.33, 3.63]}}, "gap_in_hse06_ev": 4.19, "gap_in_r2scan_ev": 2.93, "levels": [{"charges": "+1/0", "above_valence_edge_in_hse06_ev": 0.97, "below_conduction_edge_in_hse06_ev": 3.22, "above_valence_edge_in_r2scan_ev": 0.21, "notes_on_hse06": ["Here the spin changes on the atoms beside the Si, and hardly on the Si itself."]}, {"charges": "0/−1", "above_valence_edge_in_hse06_ev": 3.45, "below_conduction_edge_in_hse06_ev": 0.74, "above_valence_edge_in_r2scan_ev": 2.87, "notes_on_hse06": ["Here a carrier lies mainly on the film's atoms beyond the defect's first neighbours at charge −1, in a trap that the film has anyway or that the defect made."]}, {"charges": "−1/−2", "above_valence_edge_in_hse06_ev": 3.81, "below_conduction_edge_in_hse06_ev": 0.38, "above_valence_edge_in_r2scan_ev": 2.95, "notes_on_hse06": ["Here a carrier lies mainly on the film's atoms beyond the defect's first neighbours at charge −1 and −2, in a trap that the film has anyway or that the defect made."]}], "vertical_levels": [{"from_charge": "+1", "to_charge": "0", "above_valence_edge_in_hse06_ev": 2.88, "below_conduction_edge_in_hse06_ev": 1.31}], "states_in_hse06": [{"charge": "+1", "unpaired_electrons": 1, "carriers": "on or beside the defect", "lowest_of_the_charges_tried_at_fermi_levels": "below 0.97 eV", "formation_energy_in_r2scan_ev": 1.77, "correction_included_in_hse06_ev": -0.07, "bonds_of_the_added_Si": "O at 1.70, O at 1.73, O at 1.79, O at 1.81, O at 1.84, O at 1.91 Å", "atoms_with_most_spin": [{"atom": "O57", "spin": 0.9, "from_the_added_atom_angstrom": 1.8, "bonds": "Si at 1.81, Ti at 2.11 Å"}], "other_minima": [{"uncorrected_energy_over_this_in_hse06_ev": -0.24, "unpaired_electrons": 1, "carriers": "some trapped elsewhere in the film"}, {"uncorrected_energy_over_this_in_hse06_ev": 0.22, "unpaired_electrons": 1}], "unpaired_electrons_tried_in_either_method": [1], "starts": {"HSE06": 4, "r²SCAN": 9}, "largest_force_ev_per_angstrom": 0.042, "relaxed_positions_of_atoms_that_moved_over_0.15_angstrom": {"O16": [9.07, 1.27, 3.23], "O30": [10.18, 8.97, 3.4], "O32": [7.24, 10.47, 2.31], "O57": [8.29, 10.21, 4.66], "Ti89": [1.06, 5.94, 4.39], "Ti98": [9.23, 8.32, 4.85], "Si108": [7.58, 0.52, 3.59]}}, {"charge": "0", "unpaired_electrons": 0, "lowest_of_the_charges_tried_at_fermi_levels": "above 0.97 eV and below 3.45 eV", "formation_energy_in_r2scan_ev": 1.97, "bonds_of_the_added_Si": "O at 1.72, O at 1.72, O at 1.74, O at 1.82, O at 1.89, O at 1.96 Å", "unpaired_electrons_tried_in_either_method": [0], "starts": {"HSE06": 1, "r²SCAN": 7}, "largest_force_ev_per_angstrom": 0.014, "relaxed_positions_of_atoms_that_moved_over_0.15_angstrom": {"O16": [9.1, 1.33, 3.23], "O25": [5.86, 11.01, 4.41], "O32": [7.28, 10.44, 2.38], "O57": [8.35, 10.19, 4.73], "Ti98": [9.09, 8.61, 4.85], "Ti107": [6.04, 9.73, 1.36], "Si108": [7.7, 0.45, 3.69]}}, {"charge": "−1", "unpaired_electrons": 1, "carriers": "some trapped elsewhere in the film", "lowest_of_the_charges_tried_at_fermi_levels": "above 3.45 eV and below 3.81 eV", "formation_energy_in_r2scan_ev": 4.85, "correction_included_in_hse06_ev": 0.12, "bonds_of_the_added_Si": "O at 1.72, O at 1.72, O at 1.74, O at 1.81, O at 1.90, O at 1.94 Å", "atoms_with_most_spin": [{"atom": "Ti101", "spin": 0.83, "from_the_added_atom_angstrom": 6.0, "bonds": "O at 1.92, O at 1.97, O at 2.05, O at 2.12, O at 2.23, O at 2.24, O at 2.40 Å"}], "other_minima": [{"uncorrected_energy_over_this_in_hse06_ev": 0.44, "unpaired_electrons": 1}], "unpaired_electrons_tried_in_either_method": [1], "starts": {"HSE06": 3, "r²SCAN": 8}, "largest_force_ev_per_angstrom": 0.021, "relaxed_positions_of_atoms_that_moved_over_0.15_angstrom": {"O16": [9.09, 1.32, 3.23], "O25": [5.85, 10.99, 4.4], "O32": [7.28, 10.43, 2.37], "O56": [6.67, 1.88, 2.86], "O57": [8.33, 10.19, 4.72], "Ti93": [9.34, 3.19, 9.16], "Ti98": [9.07, 8.61, 4.84], "Ti101": [1.3, 3.61, 6.84], "Si108": [7.68, 0.45, 3.68]}}, {"charge": "−2", "unpaired_electrons": 2, "carriers": "some trapped elsewhere in the film", "lowest_of_the_charges_tried_at_fermi_levels": "above 3.81 eV", "formation_energy_in_r2scan_ev": 7.8, "correction_included_in_hse06_ev": 0.24, "bonds_of_the_added_Si": "O at 1.72, O at 1.73, O at 1.74, O at 1.81, O at 1.89, O at 1.93 Å", "atoms_with_most_spin": [{"atom": "Ti101", "spin": 0.83, "from_the_added_atom_angstrom": 6.0, "bonds": "O at 1.92, O at 1.95, O at 2.05, O at 2.12, O at 2.22, O at 2.26, O at 2.40 Å"}, {"atom": "Ti78", "spin": 0.75, "from_the_added_atom_angstrom": 7.1, "bonds": "O at 1.90, O at 1.95, O at 1.97, O at 2.08, O at 2.08, O at 2.17 Å"}], "other_minima": [{"uncorrected_energy_over_this_in_hse06_ev": 0.39, "unpaired_electrons": 0}, {"uncorrected_energy_over_this_in_hse06_ev": 0.79, "unpaired_electrons": 0}], "unpaired_electrons_tried_in_either_method": [0, 2], "starts": {"HSE06": 5, "r²SCAN": 17}, "largest_force_ev_per_angstrom": 0.03, "relaxed_positions_of_atoms_that_moved_over_0.15_angstrom": {"O16": [9.09, 1.32, 3.23], "O25": [5.85, 10.99, 4.4], "O32": [7.28, 10.44, 2.37], "O40": [1.92, 4.91, 8.15], "O56": [6.67, 1.88, 2.86], "O57": [8.33, 10.19, 4.72], "Ti93": [9.33, 3.19, 9.16], "Ti98": [9.08, 8.61, 4.84], "Ti101": [1.29, 3.61, 6.85], "Ti107": [6.04, 9.76, 1.33], "Si108": [7.68, 0.45, 3.69]}}]}